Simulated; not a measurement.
{"material": "amorphous Lu₀.₇Al₀.₃O₁.₅ on GaN", "family": "amorphous insulators on GaN and silicon carbide", "design": {"channel": "GaN", "host": "Lu", "guest": "Al", "share": 0.3, "nitrogen": 0}, "what": "one periodic stack of amorphous Lu₀.₇Al₀.₃O₁.₅ and GaN(0001), with two interfaces", "formula": "Al13Ga120Lu31H18N120O75", "method": "Quenched from the melt with the learned potential PET-MAD, and partly relaxed in r²SCAN with the channel's inner planes held. The barriers use this stack's line-up, HSE06 edges for the channel, and dielectric-dependent PBE0 edges for the vibrating glass. The channel is two mirrored halves, whose backs are capped with hydrogen and face each other across a gap.", "check_against_measurements": {"summary": "Barriers for holes were compared with 18 photoemission values from three groups, mostly of simple oxides on GaN. A change of insulator within one group's values was 0.63 eV off, against 1.03 eV for predicting no change, but among the metal oxides alone it was hardly better than predicting no change. Barriers for electrons failed the same check (1.6 eV off, no better than no change), and oxynitrides, the interface's own dipole and the other properties are unchecked.", "properties": {"barrier for holes": {"bar": "missed, with an error in a change of 0.63 eV, where 0.5 was allowed and predicting no change gives 1.03", "least_change_taken_as_resolved": "0.65 eV"}}, "failed": {"barrier for electrons": "an error in a change of 1.63 eV, against a bar of 0.50 and 1.60 for predicting no change"}}, "known_limit": "Against 12 measured cases on GaN and SiC, ten of this method's conduction edges were within about 0.8 eV, as often high as low. MgO's was about 3 eV too low, and that of an oxide of Al and Ti 1.5 eV too high. So a change in the barrier for electrons between insulators was no better than predicting none.", "caveats": ["By our own rule, a cell is partly crystallised if its cations' strongest Bragg peak is over half a perfect crystal's. Glassy ones have 0.15 to 0.4 of it, and some lie between.", "The hybrid's gaps of these glasses can miss those of real films by about 2 eV either way. Silica's is 9.9 eV against a measured 8.9 (Afanas'ev and Stesmans, 2000), and MgO's barriers on GaN are 2.3 eV for holes and 0.1 for electrons, against a measured 1.2 and 2.8 (Supardan and colleagues, 2019)."], "quench_ps": 14.1, "partly_crystallised": false, "strongest_bragg_peak_of_the_cations": 0.26, "barriers_ev": {"electrons": 1.561, "holes": 1.422}, "r2scan_gap_at_one_k_point_ev": 2.407, "largest_force_left_ev_angstrom": 0.411, "structure_from_learned_potential": {"lattice_angstrom": [[9.567, 5.524, 0.0], [-9.567, 5.524, 0.0], [0.0, 0.0, 44.991]], "sites_fractional": [["Ga", 0.0094, 0.5021, 0.6243], ["Ga", 0.17, 0.8364, 0.6236], ["Ga", 0.0076, 0.0052, 0.6231], ["Ga", 0.1711, 0.3347, 0.6266], ["Ga", 0.3401, 0.6698, 0.6194], ["Ga", 0.3436, 0.1713, 0.6243], ["Ga", 0.5035, 0.499, 0.6223], ["Ga", 0.6695, 0.8349, 0.6207], ["Ga", 0.5023, 0.9985, 0.623], ["Ga", 0.6737, 0.3406, 0.6234], ["Ga", 0.8342, 0.6699, 0.6223], ["Ga", 0.8388, 0.1679, 0.622], ["N", 0.1713, 0.6705, 0.6089], ["N", 0.3364, 0.0021, 0.6096], ["N", 0.1746, 0.1717, 0.6105], ["N", 0.3343, 0.4964, 0.609], ["N", 0.5058, 0.8377, 0.6072], ["N", 0.5061, 0.3355, 0.6087], ["N", 0.6677, 0.6663, 0.6078], ["N", 0.839, 0.0008, 0.6088], ["N", 0.6698, 0.1697, 0.6098], ["N", 0.8425, 0.5047, 0.6098], ["N", 0.0041, 0.8373, 0.6092], ["N", 0.0074, 0.3361, 0.6098], ["Ga", 0.1664, 0.6672, 0.5656], ["Ga", 0.3335, 0.0003, 0.5661], ["Ga", 0.1681, 0.1681, 0.5665], ["Ga", 0.3328, 0.498, 0.5657], ["Ga", 0.501, 0.8345, 0.5646], ["Ga", 0.5006, 0.3333, 0.5656], ["Ga", 0.6666, 0.6662, 0.5651], ["Ga", 0.8344, 0.0001, 0.5654], ["Ga", 0.6668, 0.1671, 0.5661], ["Ga", 0.8347, 0.5004, 0.5661], ["Ga", 0.0007, 0.8341, 0.5658], ["Ga", 0.0019, 0.3343, 0.5662], ["N", 0.0, 0.5, 0.5517], ["N", 0.1667, 0.8333, 0.5517], ["N", 0.0, 0.0, 0.5517], ["N", 0.1667, 0.3333, 0.5517], ["N", 0.3333, 0.6667, 0.5517], ["N", 0.3333, 0.1667, 0.5517], ["N", 0.5, 0.5, 0.5517], ["N", 0.6667, 0.8333, 0.5517], ["N", 0.5, 0.0, 0.5517], ["N", 0.6667, 0.3333, 0.5517], ["N", 0.8333, 0.6667, 0.5517], ["N", 0.8333, 0.1667, 0.5517], ["Ga", 0.0, 0.5, 0.5082], ["Ga", 0.1667, 0.8333, 0.5082], ["Ga", 0.0, 0.0, 0.5082], ["Ga", 0.1667, 0.3333, 0.5082], ["Ga", 0.3333, 0.6667, 0.5082], ["Ga", 0.3333, 0.1667, 0.5082], ["Ga", 0.5, 0.5, 0.5082], ["Ga", 0.6667, 0.8333, 0.5082], ["Ga", 0.5, 0.0, 0.5082], ["Ga", 0.6667, 0.3333, 0.5082], ["Ga", 0.8333, 0.6667, 0.5082], ["Ga", 0.8333, 0.1667, 0.5082], ["N", 0.1667, 0.6667, 0.4939], ["N", 0.3333, 1.0, 0.4939], ["N", 0.1667, 0.1667, 0.4939], ["N", 0.3333, 0.5, 0.4939], ["N", 0.5, 0.8333, 0.4939], ["N", 0.5, 0.3333, 0.4939], ["N", 0.6667, 0.6667, 0.4939], ["N", 0.8333, 1.0, 0.4939], ["N", 0.6667, 0.1667, 0.4939], ["N", 0.8333, 0.5, 0.4939], ["N", 0.0, 0.8333, 0.4939], ["N", 1.0, 0.3333, 0.4939], ["Ga", 0.1667, 0.6667, 0.4504], ["Ga", 0.3333, 1.0, 0.4504], ["Ga", 0.1667, 0.1667, 0.4504], ["Ga", 0.3333, 0.5, 0.4504], ["Ga", 0.5, 0.8333, 0.4504], ["Ga", 0.5, 0.3333, 0.4504], ["Ga", 0.6667, 0.6667, 0.4504], ["Ga", 0.8333, 1.0, 0.4504], ["Ga", 0.6667, 0.1667, 0.4504], ["Ga", 0.8333, 0.5, 0.4504], ["Ga", 0.0, 0.8333, 0.4504], ["Ga", 1.0, 0.3333, 0.4504], ["N", 0.0, 0.5, 0.4362], ["N", 0.1667, 0.8333, 0.4362], ["N", 0.0, 0.0, 0.4362], ["N", 0.1667, 0.3333, 0.4362], ["N", 0.3333, 0.6667, 0.4362], ["N", 0.3333, 0.1667, 0.4362], ["N", 0.5, 0.5, 0.4362], ["N", 0.6667, 0.8333, 0.4362], ["N", 0.5, 0.0, 0.4362], ["N", 0.6667, 0.3333, 0.4362], ["N", 0.8333, 0.6667, 0.4362], ["N", 0.8333, 0.1667, 0.4362], ["Ga", 0.0, 0.5, 0.3927], ["Ga", 0.1667, 0.8333, 0.3927], ["Ga", 0.0, 0.0, 0.3927], ["Ga", 0.1667, 0.3333, 0.3927], ["Ga", 0.3333, 0.6667, 0.3927], ["Ga", 0.3333, 0.1667, 0.3927], ["Ga", 0.5, 0.5, 0.3927], ["Ga", 0.6667, 0.8333, 0.3927], ["Ga", 0.5, 0.0, 0.3927], ["Ga", 0.6667, 0.3333, 0.3927], ["Ga", 0.8333, 0.6667, 0.3927], ["Ga", 0.8333, 0.1667, 0.3927], ["N", 0.1667, 0.6667, 0.3785], ["N", 0.3333, 1.0, 0.3785], ["N", 0.1667, 0.1667, 0.3785], ["N", 0.3333, 0.5, 0.3785], ["N", 0.5, 0.8333, 0.3785], ["N", 0.5, 0.3333, 0.3785], ["N", 0.6667, 0.6667, 0.3785], ["N", 0.8333, 1.0, 0.3785], ["N", 0.6667, 0.1667, 0.3785], ["N", 0.8333, 0.5, 0.3785], ["N", 0.0, 0.8333, 0.3785], ["N", 1.0, 0.3333, 0.3785], ["H", 0.3333, 1.0, 0.3558], ["H", 0.1667, 0.1667, 0.3558], ["H", 0.3333, 0.5, 0.3558], ["H", 0.5, 0.8333, 0.3558], ["H", 0.6667, 0.6667, 0.3558], ["H", 0.6667, 0.1667, 0.3558], ["H", 0.8333, 0.5, 0.3558], ["H", 0.0, 0.8333, 0.3558], ["H", 1.0, 0.3333, 0.3558], ["Ga", 0.996, 0.5061, 0.0005], ["Ga", 0.1641, 0.8348, 0.0027], ["Ga", 0.9973, 0.0033, 0.0014], ["Ga", 0.1599, 0.3342, 0.0006], ["Ga", 0.3278, 0.6655, 0.001], ["Ga", 0.3284, 0.1654, 0.0021], ["Ga", 0.4927, 0.493, 0.0003], ["Ga", 0.6623, 0.8337, 0.9997], ["Ga", 0.4991, 0.0013, 0.0015], ["Ga", 0.6603, 0.3329, 0.9999], ["Ga", 0.8295, 0.6714, 0.9983], ["Ga", 0.8303, 0.1689, 0.0003], ["N", 0.165, 0.6678, 0.0156], ["N", 0.3323, 0.0006, 0.0158], ["N", 0.1634, 0.1688, 0.0149], ["N", 0.3297, 0.5005, 0.0143], ["N", 0.4961, 0.8319, 0.0139], ["N", 0.496, 0.3311, 0.0155], ["N", 0.6601, 0.6646, 0.0131], ["N", 0.8274, 0.0004, 0.0148], ["N", 0.6641, 0.1688, 0.0145], ["N", 0.8259, 0.5024, 0.0133], ["N", 0.9957, 0.834, 0.0144], ["N", 0.9945, 0.3379, 0.0145], ["Ga", 0.1666, 0.6664, 0.0584], ["Ga", 0.3337, 0.0003, 0.0585], ["Ga", 0.1664, 0.1671, 0.0581], ["Ga", 0.3331, 0.5, 0.0577], ["Ga", 0.4998, 0.833, 0.0577], ["Ga", 0.5001, 0.3332, 0.0582], ["Ga", 0.666, 0.6663, 0.0571], ["Ga", 0.8323, 0.0001, 0.0579], ["Ga", 0.6668, 0.1674, 0.0578], ["Ga", 0.8322, 0.5005, 0.0572], ["Ga", 0.9989, 0.833, 0.0579], ["Ga", 0.9993, 0.334, 0.0577], ["N", 0.0, 0.5, 0.072], ["N", 0.1667, 0.8333, 0.072], ["N", 0.0, 0.0, 0.072], ["N", 0.1667, 0.3333, 0.072], ["N", 0.3333, 0.6667, 0.072], ["N", 0.3333, 0.1667, 0.072], ["N", 0.5, 0.5, 0.072], ["N", 0.6667, 0.8333, 0.072], ["N", 0.5, 0.0, 0.072], ["N", 0.6667, 0.3333, 0.072], ["N", 0.8333, 0.6667, 0.072], ["N", 0.8333, 0.1667, 0.072], ["Ga", 0.0, 0.5, 0.1155], ["Ga", 0.1667, 0.8333, 0.1155], ["Ga", 0.0, 0.0, 0.1155], ["Ga", 0.1667, 0.3333, 0.1155], ["Ga", 0.3333, 0.6667, 0.1155], ["Ga", 0.3333, 0.1667, 0.1155], ["Ga", 0.5, 0.5, 0.1155], ["Ga", 0.6667, 0.8333, 0.1155], ["Ga", 0.5, 0.0, 0.1155], ["Ga", 0.6667, 0.3333, 0.1155], ["Ga", 0.8333, 0.6667, 0.1155], ["Ga", 0.8333, 0.1667, 0.1155], ["N", 0.1667, 0.6667, 0.1297], ["N", 0.3333, 1.0, 0.1297], ["N", 0.1667, 0.1667, 0.1297], ["N", 0.3333, 0.5, 0.1297], ["N", 0.5, 0.8333, 0.1297], ["N", 0.5, 0.3333, 0.1297], ["N", 0.6667, 0.6667, 0.1297], ["N", 0.8333, 1.0, 0.1297], ["N", 0.6667, 0.1667, 0.1297], ["N", 0.8333, 0.5, 0.1297], ["N", 0.0, 0.8333, 0.1297], ["N", 1.0, 0.3333, 0.1297], ["Ga", 0.1667, 0.6667, 0.1732], ["Ga", 0.3333, 1.0, 0.1732], ["Ga", 0.1667, 0.1667, 0.1732], ["Ga", 0.3333, 0.5, 0.1732], ["Ga", 0.5, 0.8333, 0.1732], ["Ga", 0.5, 0.3333, 0.1732], ["Ga", 0.6667, 0.6667, 0.1732], ["Ga", 0.8333, 1.0, 0.1732], ["Ga", 0.6667, 0.1667, 0.1732], ["Ga", 0.8333, 0.5, 0.1732], ["Ga", 0.0, 0.8333, 0.1732], ["Ga", 1.0, 0.3333, 0.1732], ["N", 0.0, 0.5, 0.1874], ["N", 0.1667, 0.8333, 0.1874], ["N", 0.0, 0.0, 0.1874], ["N", 0.1667, 0.3333, 0.1874], ["N", 0.3333, 0.6667, 0.1874], ["N", 0.3333, 0.1667, 0.1874], ["N", 0.5, 0.5, 0.1874], ["N", 0.6667, 0.8333, 0.1874], ["N", 0.5, 0.0, 0.1874], ["N", 0.6667, 0.3333, 0.1874], ["N", 0.8333, 0.6667, 0.1874], ["N", 0.8333, 0.1667, 0.1874], ["Ga", 0.0, 0.5, 0.2309], ["Ga", 0.1667, 0.8333, 0.2309], ["Ga", 0.0, 0.0, 0.2309], ["Ga", 0.1667, 0.3333, 0.2309], ["Ga", 0.3333, 0.6667, 0.2309], ["Ga", 0.3333, 0.1667, 0.2309], ["Ga", 0.5, 0.5, 0.2309], ["Ga", 0.6667, 0.8333, 0.2309], ["Ga", 0.5, 0.0, 0.2309], ["Ga", 0.6667, 0.3333, 0.2309], ["Ga", 0.8333, 0.6667, 0.2309], ["Ga", 0.8333, 0.1667, 0.2309], ["N", 0.1667, 0.6667, 0.2451], ["N", 0.3333, 1.0, 0.2451], ["N", 0.1667, 0.1667, 0.2451], ["N", 0.3333, 0.5, 0.2451], ["N", 0.5, 0.8333, 0.2451], ["N", 0.5, 0.3333, 0.2451], ["N", 0.6667, 0.6667, 0.2451], ["N", 0.8333, 1.0, 0.2451], ["N", 0.6667, 0.1667, 0.2451], ["N", 0.8333, 0.5, 0.2451], ["N", 0.0, 0.8333, 0.2451], ["N", 1.0, 0.3333, 0.2451], ["H", 0.3333, 1.0, 0.2678], ["H", 0.1667, 0.1667, 0.2678], ["H", 0.3333, 0.5, 0.2678], ["H", 0.5, 0.8333, 0.2678], ["H", 0.6667, 0.6667, 0.2678], ["H", 0.6667, 0.1667, 0.2678], ["H", 0.8333, 0.5, 0.2678], ["H", 0.0, 0.8333, 0.2678], ["H", 1.0, 0.3333, 0.2678], ["O", 0.1695, 0.3322, 0.6697], ["O", 0.5001, 0.989, 0.6639], ["Lu", 0.1522, 0.7605, 0.8794], ["Lu", 0.0711, 0.9463, 0.7557], ["O", 0.004, 0.7363, 0.7683], ["Lu", 0.4731, 0.6171, 0.8607], ["O", 0.771, 0.3988, 0.9035], ["O", 0.692, 0.4666, 0.8521], ["Al", 0.1767, 0.6902, 0.9437], ["O", 0.8184, 0.166, 0.7725], ["O", 0.8629, 0.955, 0.9101], ["O", 0.3412, 0.4002, 0.8477], ["Al", 0.6155, 0.3643, 0.8838], ["O", 0.9781, 0.7691, 0.8945], ["Al", 0.8493, 0.6505, 0.7437], ["O", 0.2333, 0.0209, 0.7227], ["Al", 0.1806, 0.2935, 0.8661], ["O", 0.449, 0.1326, 0.9176], ["Lu", 0.4978, 0.8268, 0.9293], ["O", 0.8222, 0.0087, 0.7159], ["Lu", 0.8413, 0.8656, 0.6868], ["O", 0.1183, 0.121, 0.8527], ["O", 0.8319, 0.0092, 0.8358], ["O", 0.6604, 0.8131, 0.6618], ["O", 0.1642, 0.8341, 0.6651], ["O", 0.4989, 0.9982, 0.9597], ["O", 0.382, 0.7154, 0.8369], ["Lu", 0.4612, 0.768, 0.7453], ["O", 0.8367, 0.6857, 0.6629], ["O", 0.6647, 0.8358, 0.9576], ["O", 0.8868, 0.7588, 0.8284], ["O", 0.471, 0.643, 0.7117], ["Lu", 0.4131, 0.1473, 0.7561], ["O", 0.1739, 0.3074, 0.7888], ["Lu", 0.6693, 0.1742, 0.683], ["Al", 0.4425, 0.0434, 0.8845], ["Lu", 0.9854, 0.1723, 0.9318], ["O", 0.6569, 0.9102, 0.7693], ["O", 0.4529, 0.4366, 0.9609], ["O", 0.6789, 0.3532, 0.6646], ["Al", 0.8286, 0.0301, 0.7535], ["O", 0.975, 0.0057, 0.9613], ["Lu", 0.7173, 0.0822, 0.8599], ["O", 0.6198, 0.2117, 0.7733], ["O", 0.5589, 0.2016, 0.865], ["O", 0.8188, 0.2649, 0.7163], ["Lu", 0.6408, 0.292, 0.8192], ["Lu", 0.8178, 0.3644, 0.755], ["O", 0.1409, 0.3349, 0.9606], ["Al", 0.4781, 0.3023, 0.942], ["Lu", 0.9848, 0.66, 0.6858], ["Lu", 0.2144, 0.5386, 0.8138], ["O", 0.0428, 0.5183, 0.6657], ["O", 0.0049, 0.4518, 0.7866], ["Al", 0.3438, 0.9967, 0.945], ["Al", 0.8298, 0.8631, 0.944], ["O", 0.5705, 0.9946, 0.8961], ["O", 0.2374, 0.0402, 0.7874], ["Lu", 0.3157, 0.4683, 0.9332], ["Lu", 0.7588, 0.8321, 0.8011], ["O", 0.3062, 0.8515, 0.9167], ["Al", 0.6211, 0.0533, 0.7801], ["Lu", 0.3632, 0.8832, 0.816], ["O", 0.64, 0.3269, 0.9584], ["Lu", 0.5448, 0.3761, 0.6957], ["Lu", 0.9578, 0.2164, 0.81], ["Lu", 0.136, 0.6225, 0.7545], ["O", 0.5112, 0.5083, 0.6639], ["O", 0.1658, 0.3132, 0.9035], ["O", 0.5101, 0.1667, 0.7128], ["Lu", 0.9571, 0.408, 0.8753], ["O", 0.9481, 0.559, 0.7285], ["O", 0.3772, 0.3401, 0.7394], ["O", 0.093, 0.1701, 0.7307], ["O", 0.0828, 0.5901, 0.9102], ["Lu", 0.3368, 0.9442, 0.6939], ["O", 0.3294, 0.6042, 0.7717], ["Al", 0.7215, 0.6279, 0.8418], ["O", 0.597, 0.619, 0.8155], ["O", 0.0089, 0.5728, 0.9622], ["O", 0.935, 0.7917, 0.7173], ["O", 0.3371, 0.1477, 0.9613], ["O", 0.0177, 0.0219, 0.6652], ["O", 0.3655, 0.1858, 0.6655], ["O", 0.824, 0.2804, 0.8374], ["O", 0.8273, 0.7072, 0.9566], ["O", 0.6963, 0.729, 0.8682], ["O", 0.1873, 0.713, 0.7984], ["O", 0.0553, 0.5955, 0.8487], ["Lu", 0.6877, 0.1901, 0.93], ["O", 0.1386, 0.4257, 0.7298], ["Lu", 0.8868, 0.5945, 0.9268], ["Lu", 0.2226, 0.545, 0.6901], ["O", 0.8381, 0.1634, 0.6622], ["O", 0.2759, 0.7438, 0.7175], ["O", 0.3724, 0.6691, 0.6591], ["O", 0.9362, 0.006, 0.7787], ["O", 0.087, 0.3602, 0.8463], ["Lu", 0.1957, 0.1497, 0.6913], ["Al", 0.515, 0.6633, 0.6747], ["Al", 0.2113, 0.3332, 0.7492], ["O", 0.8539, 0.2062, 0.8979], ["O", 0.7603, 0.4819, 0.7913], ["O", 0.5865, 0.0435, 0.8191], ["O", 0.3127, 0.6598, 0.958], ["O", 0.5062, 0.3917, 0.907], ["O", 0.4408, 0.9462, 0.767], ["Lu", 0.9212, 0.9086, 0.8692], ["O", 0.4679, 0.3025, 0.7977], ["O", 0.1936, 0.8475, 0.9621], ["Lu", 0.9695, 0.2291, 0.6996], ["O", 0.4217, 0.6435, 0.904], ["Lu", 0.2661, 0.21, 0.8151], ["Lu", 0.965, 0.6249, 0.8094], ["Lu", 0.5747, 0.4982, 0.7727], ["O", 0.7439, 0.7096, 0.7631], ["O", 0.3141, 0.9465, 0.8576], ["O", 0.6864, 0.4836, 0.7328], ["O", 0.8268, 0.1783, 0.9594]]}, "structure_after_r2scan": {"lattice_angstrom": [[9.567, 5.524, 0.0], [-9.567, 5.524, 0.0], [0.0, 0.0, 44.991]], "sites_fractional": [["Ga", 0.0039, 0.5011, 0.6228], ["Ga", 0.1708, 0.8386, 0.6252], ["Ga", 0.9968, 0.9995, 0.6249], ["Ga", 0.1652, 0.3308, 0.6248], ["Ga", 0.3381, 0.6684, 0.6212], ["Ga", 0.3382, 0.1718, 0.6254], ["Ga", 0.5, 0.4977, 0.6233], ["Ga", 0.6681, 0.834, 0.6195], ["Ga", 0.5017, 0.9982, 0.6233], ["Ga", 0.6691, 0.3379, 0.6235], ["Ga", 0.8306, 0.667, 0.6229], ["Ga", 0.836, 0.1659, 0.6211], ["N", 0.1712, 0.6725, 0.6098], ["N", 0.3354, 0.0033, 0.6105], ["N", 0.167, 0.1651, 0.6107], ["N", 0.3323, 0.4969, 0.6092], ["N", 0.5009, 0.8347, 0.6074], ["N", 0.5014, 0.3342, 0.6092], ["N", 0.665, 0.663, 0.6078], ["N", 0.836, 0.9992, 0.6077], ["N", 0.667, 0.1686, 0.6094], ["N", 0.8372, 0.5024, 0.6094], ["N", 0.0027, 0.8352, 0.6104], ["N", 0.0031, 0.3356, 0.6086], ["Ga", 0.1672, 0.6681, 0.5661], ["Ga", 0.3333, 0.0006, 0.5667], ["Ga", 0.1667, 0.1664, 0.5669], ["Ga", 0.333, 0.4988, 0.566], ["Ga", 0.4999, 0.8339, 0.5649], ["Ga", 0.4999, 0.3332, 0.566], ["Ga", 0.6663, 0.6653, 0.5652], ["Ga", 0.8346, 0.0001, 0.5651], ["Ga", 0.6663, 0.167, 0.5661], ["Ga", 0.8337, 0.5002, 0.566], ["Ga", 0.0007, 0.8341, 0.5666], ["Ga", 0.0012, 0.3341, 0.5657], ["N", 0.0, 0.5, 0.5517], ["N", 0.1667, 0.8333, 0.5517], ["N", 0.0, 0.0, 0.5517], ["N", 0.1667, 0.3333, 0.5517], ["N", 0.3333, 0.6667, 0.5517], ["N", 0.3333, 0.1667, 0.5517], ["N", 0.5, 0.5, 0.5517], ["N", 0.6667, 0.8333, 0.5517], ["N", 0.5, 0.0, 0.5517], ["N", 0.6667, 0.3333, 0.5517], ["N", 0.8333, 0.6667, 0.5517], ["N", 0.8333, 0.1667, 0.5517], ["Ga", 0.0, 0.5, 0.5082], ["Ga", 0.1667, 0.8333, 0.5082], ["Ga", 0.0, 0.0, 0.5082], ["Ga", 0.1667, 0.3333, 0.5082], ["Ga", 0.3333, 0.6667, 0.5082], ["Ga", 0.3333, 0.1667, 0.5082], ["Ga", 0.5, 0.5, 0.5082], ["Ga", 0.6667, 0.8333, 0.5082], ["Ga", 0.5, 0.0, 0.5082], ["Ga", 0.6667, 0.3333, 0.5082], ["Ga", 0.8333, 0.6667, 0.5082], ["Ga", 0.8333, 0.1667, 0.5082], ["N", 0.1667, 0.6667, 0.4939], ["N", 0.3333, 1.0, 0.4939], ["N", 0.1667, 0.1667, 0.4939], ["N", 0.3333, 0.5, 0.4939], ["N", 0.5, 0.8333, 0.4939], ["N", 0.5, 0.3333, 0.4939], ["N", 0.6667, 0.6667, 0.4939], ["N", 0.8333, 1.0, 0.4939], ["N", 0.6667, 0.1667, 0.4939], ["N", 0.8333, 0.5, 0.4939], ["N", 0.0, 0.8333, 0.4939], ["N", 1.0, 0.3333, 0.4939], ["Ga", 0.1667, 0.6667, 0.4504], ["Ga", 0.3333, 1.0, 0.4504], ["Ga", 0.1667, 0.1667, 0.4504], ["Ga", 0.3333, 0.5, 0.4504], ["Ga", 0.5, 0.8333, 0.4504], ["Ga", 0.5, 0.3333, 0.4504], ["Ga", 0.6667, 0.6667, 0.4504], ["Ga", 0.8333, 1.0, 0.4504], ["Ga", 0.6667, 0.1667, 0.4504], ["Ga", 0.8333, 0.5, 0.4504], ["Ga", 0.0, 0.8333, 0.4504], ["Ga", 1.0, 0.3333, 0.4504], ["N", 0.0, 0.5, 0.4362], ["N", 0.1667, 0.8333, 0.4362], ["N", 0.0, 0.0, 0.4362], ["N", 0.1667, 0.3333, 0.4362], ["N", 0.3333, 0.6667, 0.4362], ["N", 0.3333, 0.1667, 0.4362], ["N", 0.5, 0.5, 0.4362], ["N", 0.6667, 0.8333, 0.4362], ["N", 0.5, 0.0, 0.4362], ["N", 0.6667, 0.3333, 0.4362], ["N", 0.8333, 0.6667, 0.4362], ["N", 0.8333, 0.1667, 0.4362], ["Ga", 0.0, 0.5, 0.3927], ["Ga", 0.1667, 0.8333, 0.3927], ["Ga", 0.0, 0.0, 0.3927], ["Ga", 0.1667, 0.3333, 0.3927], ["Ga", 0.3333, 0.6667, 0.3927], ["Ga", 0.3333, 0.1667, 0.3927], ["Ga", 0.5, 0.5, 0.3927], ["Ga", 0.6667, 0.8333, 0.3927], ["Ga", 0.5, 0.0, 0.3927], ["Ga", 0.6667, 0.3333, 0.3927], ["Ga", 0.8333, 0.6667, 0.3927], ["Ga", 0.8333, 0.1667, 0.3927], ["N", 0.1667, 0.6667, 0.3785], ["N", 0.3333, 1.0, 0.3785], ["N", 0.1667, 0.1667, 0.3785], ["N", 0.3333, 0.5, 0.3785], ["N", 0.5, 0.8333, 0.3785], ["N", 0.5, 0.3333, 0.3785], ["N", 0.6667, 0.6667, 0.3785], ["N", 0.8333, 1.0, 0.3785], ["N", 0.6667, 0.1667, 0.3785], ["N", 0.8333, 0.5, 0.3785], ["N", 0.0, 0.8333, 0.3785], ["N", 1.0, 0.3333, 0.3785], ["H", 0.3333, 1.0, 0.3558], ["H", 0.1667, 0.1667, 0.3558], ["H", 0.3333, 0.5, 0.3558], ["H", 0.5, 0.8333, 0.3558], ["H", 0.6667, 0.6667, 0.3558], ["H", 0.6667, 0.1667, 0.3558], ["H", 0.8333, 0.5, 0.3558], ["H", 0.0, 0.8333, 0.3558], ["H", 1.0, 0.3333, 0.3558], ["Ga", 0.9976, 0.5055, 0.0007], ["Ga", 0.1655, 0.834, 0.0026], ["Ga", 0.9982, 0.0017, 0.0013], ["Ga", 0.1607, 0.3319, 0.0004], ["Ga", 0.3293, 0.664, 0.001], ["Ga", 0.33, 0.1641, 0.0015], ["Ga", 0.4937, 0.4914, 0.9996], ["Ga", 0.6643, 0.8329, 0.9995], ["Ga", 0.5004, 0.9999, 0.0012], ["Ga", 0.6614, 0.3314, 0.9995], ["Ga", 0.8305, 0.6695, 0.9982], ["Ga", 0.8318, 0.1678, 0.0001], ["N", 0.167, 0.6674, 0.0158], ["N", 0.334, 0.9999, 0.0156], ["N", 0.1649, 0.1671, 0.0147], ["N", 0.3308, 0.4987, 0.0141], ["N", 0.4978, 0.8309, 0.0139], ["N", 0.4972, 0.3301, 0.0152], ["N", 0.6612, 0.6633, 0.013], ["N", 0.8289, 0.9997, 0.0148], ["N", 0.6654, 0.1677, 0.0143], ["N", 0.8268, 0.5011, 0.0133], ["N", 0.9968, 0.8325, 0.0143], ["N", 0.9961, 0.3369, 0.0144], ["Ga", 0.1669, 0.6665, 0.0584], ["Ga", 0.3339, 0.0004, 0.0583], ["Ga", 0.1667, 0.1669, 0.0579], ["Ga", 0.3332, 0.4997, 0.0575], ["Ga", 0.5, 0.833, 0.0576], ["Ga", 0.5001, 0.3331, 0.0579], ["Ga", 0.666, 0.666, 0.0569], ["Ga", 0.8324, 0.0001, 0.0577], ["Ga", 0.6669, 0.1673, 0.0576], ["Ga", 0.832, 0.5003, 0.0571], ["Ga", 0.999, 0.8328, 0.0577], ["Ga", 0.9994, 0.3339, 0.0576], ["N", 0.0, 0.5, 0.072], ["N", 0.1667, 0.8333, 0.072], ["N", 0.0, 0.0, 0.072], ["N", 0.1667, 0.3333, 0.072], ["N", 0.3333, 0.6667, 0.072], ["N", 0.3333, 0.1667, 0.072], ["N", 0.5, 0.5, 0.072], ["N", 0.6667, 0.8333, 0.072], ["N", 0.5, 0.0, 0.072], ["N", 0.6667, 0.3333, 0.072], ["N", 0.8333, 0.6667, 0.072], ["N", 0.8333, 0.1667, 0.072], ["Ga", 0.0, 0.5, 0.1155], ["Ga", 0.1667, 0.8333, 0.1155], ["Ga", 0.0, 0.0, 0.1155], ["Ga", 0.1667, 0.3333, 0.1155], ["Ga", 0.3333, 0.6667, 0.1155], ["Ga", 0.3333, 0.1667, 0.1155], ["Ga", 0.5, 0.5, 0.1155], ["Ga", 0.6667, 0.8333, 0.1155], ["Ga", 0.5, 0.0, 0.1155], ["Ga", 0.6667, 0.3333, 0.1155], ["Ga", 0.8333, 0.6667, 0.1155], ["Ga", 0.8333, 0.1667, 0.1155], ["N", 0.1667, 0.6667, 0.1297], ["N", 0.3333, 1.0, 0.1297], ["N", 0.1667, 0.1667, 0.1297], ["N", 0.3333, 0.5, 0.1297], ["N", 0.5, 0.8333, 0.1297], ["N", 0.5, 0.3333, 0.1297], ["N", 0.6667, 0.6667, 0.1297], ["N", 0.8333, 1.0, 0.1297], ["N", 0.6667, 0.1667, 0.1297], ["N", 0.8333, 0.5, 0.1297], ["N", 0.0, 0.8333, 0.1297], ["N", 1.0, 0.3333, 0.1297], ["Ga", 0.1667, 0.6667, 0.1732], ["Ga", 0.3333, 1.0, 0.1732], ["Ga", 0.1667, 0.1667, 0.1732], ["Ga", 0.3333, 0.5, 0.1732], ["Ga", 0.5, 0.8333, 0.1732], ["Ga", 0.5, 0.3333, 0.1732], ["Ga", 0.6667, 0.6667, 0.1732], ["Ga", 0.8333, 1.0, 0.1732], ["Ga", 0.6667, 0.1667, 0.1732], ["Ga", 0.8333, 0.5, 0.1732], ["Ga", 0.0, 0.8333, 0.1732], ["Ga", 1.0, 0.3333, 0.1732], ["N", 0.0, 0.5, 0.1874], ["N", 0.1667, 0.8333, 0.1874], ["N", 0.0, 0.0, 0.1874], ["N", 0.1667, 0.3333, 0.1874], ["N", 0.3333, 0.6667, 0.1874], ["N", 0.3333, 0.1667, 0.1874], ["N", 0.5, 0.5, 0.1874], ["N", 0.6667, 0.8333, 0.1874], ["N", 0.5, 0.0, 0.1874], ["N", 0.6667, 0.3333, 0.1874], ["N", 0.8333, 0.6667, 0.1874], ["N", 0.8333, 0.1667, 0.1874], ["Ga", 0.0, 0.5, 0.2309], ["Ga", 0.1667, 0.8333, 0.2309], ["Ga", 0.0, 0.0, 0.2309], ["Ga", 0.1667, 0.3333, 0.2309], ["Ga", 0.3333, 0.6667, 0.2309], ["Ga", 0.3333, 0.1667, 0.2309], ["Ga", 0.5, 0.5, 0.2309], ["Ga", 0.6667, 0.8333, 0.2309], ["Ga", 0.5, 0.0, 0.2309], ["Ga", 0.6667, 0.3333, 0.2309], ["Ga", 0.8333, 0.6667, 0.2309], ["Ga", 0.8333, 0.1667, 0.2309], ["N", 0.1667, 0.6667, 0.2451], ["N", 0.3333, 1.0, 0.2451], ["N", 0.1667, 0.1667, 0.2451], ["N", 0.3333, 0.5, 0.2451], ["N", 0.5, 0.8333, 0.2451], ["N", 0.5, 0.3333, 0.2451], ["N", 0.6667, 0.6667, 0.2451], ["N", 0.8333, 1.0, 0.2451], ["N", 0.6667, 0.1667, 0.2451], ["N", 0.8333, 0.5, 0.2451], ["N", 0.0, 0.8333, 0.2451], ["N", 1.0, 0.3333, 0.2451], ["H", 0.3333, 1.0, 0.2678], ["H", 0.1667, 0.1667, 0.2678], ["H", 0.3333, 0.5, 0.2678], ["H", 0.5, 0.8333, 0.2678], ["H", 0.6667, 0.6667, 0.2678], ["H", 0.6667, 0.1667, 0.2678], ["H", 0.8333, 0.5, 0.2678], ["H", 0.0, 0.8333, 0.2678], ["H", 1.0, 0.3333, 0.2678], ["O", 0.1504, 0.3279, 0.6658], ["O", 0.5046, 0.9875, 0.6639], ["Lu", 0.1523, 0.7508, 0.88], ["Lu", 0.0764, 0.921, 0.7587], ["O", 0.0135, 0.711, 0.7688], ["Lu", 0.4896, 0.6075, 0.8614], ["O", 0.7725, 0.3868, 0.9035], ["O", 0.702, 0.4543, 0.8519], ["Al", 0.1796, 0.6875, 0.9437], ["O", 0.8137, 0.1441, 0.7717], ["O", 0.8673, 0.9491, 0.91], ["O", 0.3455, 0.3957, 0.8461], ["Al", 0.619, 0.3533, 0.8832], ["O", 0.9808, 0.7605, 0.8961], ["Al", 0.8486, 0.6287, 0.7456], ["O", 0.2403, 0.9731, 0.7266], ["Al", 0.1875, 0.2884, 0.8655], ["O", 0.4493, 0.1231, 0.9163], ["Lu", 0.5007, 0.8221, 0.929], ["O", 0.8207, 0.9938, 0.7178], ["Lu", 0.7989, 0.8245, 0.6925], ["O", 0.1335, 0.1136, 0.856], ["O", 0.8434, 0.9995, 0.8364], ["O", 0.6551, 0.8093, 0.6593], ["O", 0.1747, 0.8523, 0.6686], ["O", 0.5022, 0.9949, 0.9595], ["O", 0.4001, 0.699, 0.835], ["Lu", 0.4743, 0.7396, 0.7479], ["O", 0.8297, 0.675, 0.6636], ["O", 0.6683, 0.8333, 0.9576], ["O", 0.9043, 0.7453, 0.8288], ["O", 0.5685, 0.6978, 0.7118], ["Lu", 0.4177, 0.1329, 0.7566], ["O", 0.1796, 0.279, 0.787], ["Lu", 0.6783, 0.1766, 0.6832], ["Al", 0.4457, 0.0343, 0.8832], ["Lu", 0.9854, 0.1666, 0.9314], ["O", 0.6618, 0.8886, 0.7725], ["O", 0.4553, 0.4352, 0.96], ["O", 0.666, 0.3433, 0.6645], ["Al", 0.8279, 0.0073, 0.7552], ["O", 0.976, 0.0004, 0.9613], ["Lu", 0.7246, 0.071, 0.8593], ["O", 0.6186, 0.1899, 0.7735], ["O", 0.5568, 0.1918, 0.8637], ["O", 0.8406, 0.2571, 0.7144], ["Lu", 0.6466, 0.2806, 0.8187], ["Lu", 0.8139, 0.3402, 0.7536], ["O", 0.1431, 0.3267, 0.9603], ["Al", 0.4822, 0.3014, 0.9414], ["Lu", 0.9834, 0.663, 0.6864], ["Lu", 0.2522, 0.5115, 0.8108], ["O", 0.032, 0.5236, 0.6636], ["O", 0.007, 0.4204, 0.7841], ["Al", 0.3473, 0.9931, 0.9445], ["Al", 0.8323, 0.8569, 0.9438], ["O", 0.5732, 0.9865, 0.8955], ["O", 0.2474, 0.0163, 0.7898], ["Lu", 0.3142, 0.4672, 0.933], ["Lu", 0.7701, 0.8188, 0.8034], ["O", 0.3079, 0.8422, 0.9172], ["Al", 0.6223, 0.0322, 0.7806], ["Lu", 0.3652, 0.8605, 0.8154], ["O", 0.6431, 0.3245, 0.958], ["Lu", 0.525, 0.3585, 0.6966], ["Lu", 0.9639, 0.2119, 0.8077], ["Lu", 0.1298, 0.5908, 0.7523], ["O", 0.4993, 0.5041, 0.6651], ["O", 0.1594, 0.3226, 0.9016], ["O", 0.5097, 0.1471, 0.7129], ["Lu", 0.9723, 0.3974, 0.8755], ["O", 0.9483, 0.5439, 0.727], ["O", 0.3892, 0.32, 0.7393], ["O", 0.1127, 0.1413, 0.7269], ["O", 0.0871, 0.5813, 0.911], ["Lu", 0.3585, 0.9124, 0.6987], ["O", 0.3863, 0.5546, 0.7717], ["Al", 0.7399, 0.6184, 0.8429], ["O", 0.611, 0.6069, 0.8176], ["O", 0.0124, 0.5714, 0.9626], ["O", 0.9379, 0.7828, 0.7193], ["O", 0.3435, 0.1462, 0.9608], ["O", 0.9836, 0.9968, 0.6669], ["O", 0.3468, 0.1887, 0.6666], ["O", 0.8297, 0.2692, 0.8372], ["O", 0.8283, 0.7006, 0.9565], ["O", 0.7131, 0.7198, 0.8692], ["O", 0.2094, 0.6746, 0.7949], ["O", 0.0593, 0.5869, 0.8501], ["Lu", 0.6888, 0.1828, 0.9293], ["O", 0.1548, 0.4058, 0.7287], ["Lu", 0.8863, 0.5828, 0.9269], ["Lu", 0.1904, 0.5135, 0.6872], ["O", 0.8338, 0.1526, 0.6607], ["O", 0.2927, 0.7087, 0.7195], ["O", 0.362, 0.6635, 0.6625], ["O", 0.9449, 0.9928, 0.7789], ["O", 0.0946, 0.3486, 0.8436], ["Lu", 0.1714, 0.0529, 0.6906], ["Al", 0.5131, 0.665, 0.6751], ["Al", 0.2204, 0.3045, 0.7468], ["O", 0.8542, 0.1958, 0.898], ["O", 0.7723, 0.4644, 0.7903], ["O", 0.586, 0.0239, 0.8195], ["O", 0.315, 0.6549, 0.9582], ["O", 0.5097, 0.3849, 0.9059], ["O", 0.4488, 0.9212, 0.7657], ["Lu", 0.932, 0.9021, 0.87], ["O", 0.4708, 0.2905, 0.7978], ["O", 0.1983, 0.8456, 0.9623], ["Lu", 0.9727, 0.19, 0.6965], ["O", 0.4309, 0.6403, 0.9038], ["Lu", 0.2704, 0.1872, 0.8161], ["Lu", 0.9741, 0.5963, 0.8091], ["Lu", 0.5637, 0.4897, 0.7734], ["O", 0.7533, 0.6954, 0.7653], ["O", 0.3184, 0.9288, 0.857], ["O", 0.6841, 0.4703, 0.7328], ["O", 0.8292, 0.1749, 0.9593]]}, "definitions": "The barrier for holes is the channel's valence edge less the insulator's, and that for electrons is the insulator's conduction edge less the channel's. By our own rule, the glass's valence edge passes over one filled level for every 20 anions, which in oxides usually puts it 0.2 to 0.7 eV under the highest, and with nitrogen can put it further. Its conduction edge passes over up to as many empty levels that are spread over fewer than ten atoms.", "run_times": ["r²SCAN and HSE06 on the channel's crystal (4 atoms): 11 s on 16 vCPUs (Intel Xeon).", "melt, quench and vibrations of the glass with PET-MAD, 6 runs (100 atoms): 756 to 827 s each on 4 vCPUs (Intel Xeon).", "r²SCAN relaxation of the glass in the DFT code, 6 runs (100 atoms): 204 to 992 s each on 16 vCPUs (AMD EPYC, Intel Xeon).", "levels of the glass in the DFT code, once with HSE06 and twice with dielectric-dependent PBE0, 6 runs (100 atoms): 397 to 577 s each on 16 vCPUs (AMD EPYC).", "melt and quench of the insulator on the channel with PET-MAD, 10 runs (287 atoms): 1,180 to 1,779 s each on 16 vCPUs (AMD EPYC).", "r²SCAN relaxation of the stack in the DFT code, 10 runs (377 atoms): 473 to 991 s each on 16 vCPUs (Intel Xeon)."]}